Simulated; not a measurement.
{"formula": "CaCr6S8", "space_group": "R-3", "property": "magnetic ground state among collinear orders", "method": {"name": "r²SCAN", "program": "dft", "known_error": "On metals of V to Ni other than oxides and halides in our tests, it told rightly whether a magnet has a net moment or is an antiferromagnet in 82 of 96, made strong magnets' net moments 14% too large on average, and gave moments to 13 of 22 that have no magnetic order. Its competing phases and elements may have used any of our builds. Put on one zero, their energies agreed within 0.13 meV per atom in nine of ten, but about one magnetic run in fifty ended in another state."}, "notes": ["The moments are spins alone, and a site's is that within a sphere whose radius is about 0.4 of its atom's shortest bond.", "Plain r²SCAN's moments in the antiferromagnetic metals that we tested were about right where the measured ones are large, but 1 to 2 μB too high where those are about 2 μB or less. Plain r²SCAN also gives moments, small or large, to many metals that have no magnetic order.", "r²SCAN's large moments on Cr made several metals' volumes over 5% too large in our tests.", "r²SCAN puts the magnetic metals Cr, Fe and Co too low in energy beside many of their compounds, so this crystal's energy above the hull may be too high."], "caution": "Some of these results are doubtful; see the notes after them.", "structure": {"cell": {"a": 9.244, "c": 11.136}, "sites": [["Ca", "3a", 0, 0, 0], ["Cr", "18f", 0.0195, 0.1922, 0.3927], ["S", "6c", 0, 0, 0.2485], ["S", "18f", 0.0184, 0.3895, 0.2517]], "relaxed_in": "r²SCAN", "starting_structure": "a guess, made by putting other elements into another crystal's structure, and relaxing or resizing it with learned potentials"}, "values": {"magnetic_order": "antiferromagnetic", "kind_of_order_is_decided_in_this_method": true, "net_moment_μB_per_formula_unit": 0.0, "site_moments_μB": {"Cr": [2.85, -2.85, 2.76, -2.76, 2.65, -2.65]}, "list_of_orders": [{"order": "the ground state's order (spins opposed in all of the Cr–Cr pairs at 2.90 Å, 5/7 at 2.93 Å, none at 3.01 Å, all at 3.03 Å, none at 4.39 Å, all at 4.44 Å and none at 4.49 Å)", "energy_meV_per_magnetic_atom": -197}, {"order": "spins opposed in all of the Cr–Cr pairs at 2.90 Å, 5/7 at 2.93 Å, none at 3.01 Å, none at 3.03 Å, none at 4.39 Å, all at 4.44 Å and all at 4.49 Å", "energy_meV_per_magnetic_atom": -173}, {"order": "spins opposed in half of the Cr–Cr pairs at 2.90 Å, 5/7 at 2.93 Å, all at 3.01 Å, none at 3.03 Å, none at 4.39 Å, none at 4.44 Å and none at 4.49 Å", "energy_meV_per_magnetic_atom": -151}, {"order": "spins opposed in 3/4 of the Cr–Cr pairs at 2.90 Å, 4/7 at 2.93 Å, half at 3.01 Å, none at 3.03 Å, half at 4.39 Å, half at 4.44 Å and all at 4.49 Å", "energy_meV_per_magnetic_atom": -141}, {"order": "parallel spins", "energy_meV_per_magnetic_atom": 0}]}, "ground_state": {"method": "r²SCAN", "program": "dft", "energy_above_hull_meV_per_atom": 58}, "notes_on_the_results": {"notes": ["By their coarse meshes of k-points, the list's energies can be several meV off.", "Spins are opposed in 2/3 of the Cr–Cr pairs at 2.93 Å and in all at 2.98 Å.", "This is the lowest state found from 40 collinear starts. The list's distances and energies, per Cr, are from rougher runs with fewer k-points, on one structure close to the final one. With the two compared states relaxed and with the full k-points, this state lies 142 meV per Cr below parallel spins. The list leaves out further states, from −133 up.", "In its magnetic order, a distortion strains the crystal by up to 1.1% and shifts atoms by up to 0.06 Å, which is averaged out in the structure that is given. Before that averaging, 1/3 of Cr has 5 S (1 at 2.35, 2 at 2.40 and 2 at 2.41 Å), 1/3 has 5 S at 2.33 to 2.48 Å and 1/3 has 5 S at 2.32 to 2.47 Å.", "The ground state's bands, in r²SCAN, touch or overlap only slightly, and that functional can close a real gap."]}}